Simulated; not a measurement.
{"formula": "Ag2V2O7", "space_group": "C2/m", "property": "refractive index and optical absorption", "method": {"name": "r²SCAN by independent particles, moved to HSE06's gap, without excitons, local fields, phonons or spin–orbit coupling", "program": "dft", "known_error": "We have no test on magnets, and in our tests on 54 other crystals with direct gaps over 1.2 eV, it missed the refractive index measured below the gap by 3% on average."}, "notes": ["The onsets share the error of HSE06's gap. We have no test on such magnets, and in our tests on 44 magnetic insulators of 3d metals HSE06 missed the measured gap by 0.7 eV on average.", "Coordinates of k are in the reciprocal axes of the conventional cell.", "The remaining notes are on the crystal's structure and ground state.", "r²SCAN can choose the wrong magnetic order, or give one to a crystal that really has none."], "caution": "Some of these results are doubtful; see the notes after them.", "structure": {"cell": {"a": 7.785, "b": 8.852, "c": 4.986, "beta": 109.81}, "sites": [["Ag", "4g", 0, 0.3094, 0], ["V", "4i", 0.2008, 0, 0.4148], ["O", "2c", 0, 0, 0.5], ["O", "4i", 0.3827, 0, 0.7373], ["O", "8j", 0.2046, 0.1556, 0.2255]], "relaxed_in": "r²SCAN", "starting_structure": "a calculated one from the Alexandria database"}, "values": {"refractive_index_at_long_wavelengths": 2.58, "electronic_permittivity": 6.83, "refractive_index_at_589_nm": 3.73, "refractive_index_at_589_nm_by_polarisation": {"along b": 4.22, "at 25° from a": 2.31, "at 45° from c": 4.67}, "birefringence_at_long_wavelengths": 0.987, "birefringence_at_589_nm": 2.365, "abbe_number": null, "onset_of_direct_absorption_at_1_per_μm_eV": 1.99, "onset_above_band_gap_eV": 0.11, "onset_of_direct_absorption_at_10_per_μm_eV": 1.99, "direct_absorption_at_589_nm_per_μm": 46, "efficiency_of_an_ideal_solar_cell_0.5_μm_thick_by_direct_absorption_percent": 21.6}, "ground_state": {"method": "r²SCAN", "program": "dft", "energy_above_hull_meV_per_atom": 59, "magnetic_order": "antiferromagnetic"}, "notes_on_the_results": {"notes": ["Every transition is moved up by 1.36 eV, which makes the least direct gap 1.99 eV, as in HSE06. The band gap in HSE06 is 1.88 eV, and without phonons nothing is absorbed between the two.", "The transition across r²SCAN's least direct gap, at a point near k = (0.4, 0, −0.01), is weak: its Kane energy 2|p|²/m is 0.43 eV, as a mean over polarisations. No transition at that point up to 3.0 eV higher has a mean Kane energy of 1 eV. But absorption is strong just above that gap, so the transition across the least direct gap doesn't describe the edge.", "The polarisations' onsets lie close together: their spread, from where one reaches 1 per μm to where all do, is 0.01 eV.", "Up to 9 eV, the mean ε₂, smoothed, has 5 peaks, of which the lowest in energy and the most prominent are 17 at 2.1 eV, 4.0 at 4.4 eV, 5.2 at 5.2 eV and 5.8 at 6.3 eV.", "Light of 589 nm lies above the direct gap, so the index there is the real part of a complex one, which we haven't tested and which can change fast with the wavelength. The mean index doesn't rise from 656 nm to 486, where it is 3.75 and 0.97, so it has no Abbe number.", "The mean indices, the absorption, its onsets and the efficiency are from n and k averaged over the three principal polarisations, whose permittivities are the eigenvalues of the complex tensor. The electronic permittivity is the mean of those eigenvalues in the static limit, and so needn't be the mean index squared. At 589 nm the three polarisations have indices of 2.31, 4.22 and 4.67, and coefficients 4πk/λ of 6.0, 99 and 34 per μm. Where the polarisations differ much, a real film or powder can be far from their mean, depending on its grains' size and orientation. Strong transitions at lower photon energies push at least one polarisation's ε₁ near or below zero there. Local fields and those transitions' lifetimes would move and weaken that resonance, so the values at this wavelength are only rough.", "Sunlight (AM1.5G) offers 17.5 mA/cm² above the band gap of 1.88 eV, of which a film 500 nm thick on a mirror, with no reflection at its front, absorbs 14.9 by direct transitions. With only the radiative loss of a perfect absorber with that gap, a film's efficiency would be 21.6%. That is as uncertain as the absorption near the edge.", "The shift exceeds the gap that it corrects, so the strength of the absorption near the edge is uncertain. Where that absorption is strong, the index is uncertain too, even at long wavelengths. In a magnet one shift for all transitions is crude, and those within an ion's own shell, which colour many such crystals, are missing.", "The remaining notes are on the crystal's structure and ground state.", "Another structure of this formula, one built by analogy with a form of Cu₂V₂O₇, in space group C2/c, lies 6 meV per atom below the crystal.", "Without a U, the gap in r²SCAN of a compound with moments on an open d shell can be several times too narrow."]}, "run_times": {"this_property": ["HSE06 single point with band energies (11 atoms, 45 k-points, bands at 8 k-points, spin-polarised): 50 s on 16 vCPUs (AMD EPYC).", "r²SCAN single point with independent-particle optics, 2 runs (11 atoms, 288 k-points, spin-polarised): 53 s (1 k-point for the optics, 25 empty bands) and 4.5 min (45 empty bands) on 16 vCPUs (AMD EPYC).", "Together these used 99 vCPU-minutes."]}}